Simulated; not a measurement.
{"material": "amorphous HfSiO₄", "defect": "Cr in place of Si", "method": "These results are calculated by density functional theory, in the hybrid HSE06 unless a key names another functional. The film is modelled by 6 periodic cells, with no surface, which were chosen from 8 for a low energy, a wide gap and few dangling bonds. First the learned potential PET-MAD-S 1.6 quenched them from the melt at about 70 K/ps, with springs to keep hot anions from pairing. r²SCAN then aged each by keeping whichever of over 100 local disturbances lowered it, and r²SCAN+rVV10 relaxed it to zero stress. Plain r²SCAN then relaxed its atoms once more. Each site is a random Si atom of a cell. The film only relaxes about the defect, and isn't melted or annealed with it, so an impurity that was there during growth may be bonded otherwise. Our plane-wave PAW DFT code relaxed each charge at fixed volume and spin, first in r²SCAN (500 eV) from distorted starts and from the neighbouring charges' structures, and then in HSE06 (450 eV) from the best of those, at Γ. Spin–orbit coupling and zero-point motion are left out. Charged cells have Kumagai and Oba's correction, and vertical levels that of Gake et al., both in our own code, with the film's dielectric constants from perturbation theory in r²SCAN, at Γ in one to three of its cells.", "known_error": "In our tests, mostly on vacancies, H and main-group guests in oxides and nitrides, a site's thermodynamic level in HSE06 moved by 0.05 eV in VASP at the same structures (root mean square), by 0.2 in a cell four times as large, and by 0.2 with 60% more starts, which moved a mean of six sites by 0.1. Most hardly moved, and a few by 1 eV or more. Those starts moved HSE06's vertical levels by 0.4 eV, and formation energies in both HSE06 and r²SCAN by 0.2, apart from two sites in Si₃N₄. Where we compared them, HSE06's gaps of such cells lay from about 1.5 eV under measured ones (SiO₂ and AlN) to about 1 over (Nb₂O₅), so whether a level near an edge is in a real film's gap isn't settled.", "check_against_measurements": "In HSE06, eleven vertical levels in amorphous oxides were 0.9 eV from measured absorption, photoemission and detrapping energies (root mean square), which misses our bar of 0.6, though an absorption also has the attraction that these leave out. The error in a change was 1.2 eV, against 2.1 for predicting none. HSE06's thermodynamic levels in two silicate glasses failed against redox potentials in melts: under 80% of pairs were in order, and changes were worse than predicting none. A melt compensates each charge and these cells don't, and the errors follow the defect's charge, by about 1 eV for each unit.", "definitions": "A level is the Fermi level at which two relaxed charges are equal in energy, whatever barrier lies between them. A vertical level keeps the atoms of its first charge, and has no attraction between electron and hole. Each method's edges are its own highest filled and lowest empty levels of the same cell with nothing added. They can be tail states, and they and the film's own traps can lie on the miscoordinated atoms that a fast quench leaves. U is the level at which a charge gains an electron less that at which it loses one. It is given only at sites where every carrier is on or beside the defect, and the spin on the Cr changes in both steps with no bond between anions made or broken, so its mean needn't be the difference of the mean levels. A carrier counts as spread if under about half of it lies in a sphere of 15 atoms' volume. So small a cell can't hold a shallow, hydrogen-like state. A state with no unpaired electron is spin-restricted. Each method has its own state of each charge, which is the lowest that it found, except that one with a spread carrier has to be 0.7 eV lower to count, and one with a carrier trapped elsewhere 0.5 eV. Charges that weren't tried can be lower, as the film itself can trap further carriers. A bond is any contact within 0.45 Å of the covalent radii's sum that no third atom bridges at over 80°. Formation energies have the Fermi level at the method's own valence edge, and exchange atoms with bcc Cr and Si. They leave out what the glass itself gained, where undoing the defect shows a gain. If the Cr held all the change, its formal valence would be the charge plus 4. An atom's spin or share is that in its Voronoi cell.", "charges_tried": ["+2", "+1", "0", "−1", "−2"], "site": "4 of 6", "place_angstrom": [0.61, 7.98, 8.66], "bonds_of_the_Si_that_was_there_in_r2scan": "O at 1.60, O at 1.61, O at 1.61, O at 1.62 Å", "the_host_cells_atoms_by_number_of_bonds_in_r2scan": {"Hf": {"5": 4, "6": 9, "7": 5}, "O": {"2": 37, "3": 33, "4": 2}, "Si": {"4": 18}}, "structure_before_relaxing_made_from_the_r2scan_host": {"lattice_angstrom": [[11.671, 0.136, -0.065], [0.136, 11.793, 0.113], [-0.066, 0.114, 11.023]], "positions_angstrom": {"Hf1": [11.41, 11.2, 8.56], "Hf2": [4.65, 9.94, 5.41], "Hf3": [6.62, 8.73, 2.95], "Hf4": [5.67, 0.86, 3.98], "Hf5": [9.27, 8.8, 1.05], "Hf6": [10.23, 3.2, 1.16], "Hf7": [3.83, 8.27, 1.97], "Hf8": [5.29, 6.45, 5.55], "Hf9": [5.61, 5.52, 9.22], "Hf10": [6.31, 8.98, 8.08], "Hf11": [10.28, 2.3, 8.36], "Hf12": [6.39, 11.01, 0.47], "Hf13": [8.24, 10.66, 5.15], "Hf14": [5.71, 2.35, 0.66], "Hf15": [7.97, 11.83, 8.65], "Hf16": [9.15, 7.39, 5.7], "Hf17": [7.79, 4.68, 6.71], "Hf18": [9.25, 2.15, 4.93], "O19": [7.54, 10.64, 6.95], "O20": [0.67, 1.09, 8.43], "O21": [11.48, 3.58, 7.49], "O22": [1.17, 6.86, 9.68], "O23": [1.81, 2.32, 6.34], "O24": [0.93, 4.69, 5.54], "O25": [10.71, 7.82, 8.32], "O26": [3.38, 10.98, 4.02], "O27": [9.76, 3.53, 10.1], "O28": [8.96, 8.13, 10.3], "O29": [9.8, 1.26, 1.34], "O30": [9.29, 5.88, 3.7], "O31": [0.27, 10.84, 6.74], "O32": [4.72, 10.29, 7.57], "O33": [9.98, 5.2, 1.3], "O34": [6.14, 0.87, 2.03], "O35": [3.28, 0.73, 7.89], "O36": [2.2, 9.01, 2.75], "O37": [5.1, 0.8, 10.74], "O38": [0.75, 9.47, 9.25], "O39": [7.55, 3.04, 0.27], "O40": [1.28, 7.79, 7.23], "O41": [2.63, 3.85, 2.88], "O42": [7.49, 4.55, 8.91], "O43": [5.82, 8.44, 6.19], "O44": [0.48, 3.04, 1.47], "O45": [7.77, 3.82, 4.8], "O46": [8.24, 8.19, 7.69], "O47": [6.71, 10.28, 9.63], "O48": [8.19, 11.91, 10.83], "O49": [2.85, 3.02, 0.34], "O50": [10.01, 11.86, 4.85], "O51": [3.21, 7.4, 0.32], "O52": [4.95, 3.49, 9.88], "O53": [6.02, 0.78, 8.04], "O54": [11.15, 2.63, 5.03], "O55": [9.58, 10.19, 8.83], "O56": [1.72, 5.28, 0.78], "O57": [2.62, 9.2, 5.48], "O58": [9.0, 2.96, 6.75], "O59": [11.02, 7.04, 5.2], "O60": [4.76, 8.36, 3.94], "O61": [8.16, 2.05, 8.95], "O62": [5.77, 5.23, 7.15], "O63": [3.35, 5.34, 9.81], "O64": [4.64, 2.51, 4.15], "O65": [10.49, 0.72, 9.95], "O66": [5.55, 7.44, 8.97], "O67": [5.17, 9.63, 1.46], "O68": [9.67, 0.57, 7.51], "O69": [6.45, 5.68, 0.0], "O70": [5.45, 6.95, 2.13], "O71": [7.2, 4.95, 2.42], "O72": [1.85, 6.92, 4.72], "O73": [10.32, 10.45, 0.78], "O74": [4.59, 5.15, 4.21], "O75": [0.56, 10.4, 4.23], "O76": [7.75, 9.99, 1.79], "O77": [9.26, 3.27, 3.03], "O78": [0.17, 5.55, 3.18], "O79": [9.28, 5.81, 6.89], "O80": [6.27, 10.54, 4.17], "O81": [7.31, 6.32, 5.37], "O82": [7.77, 7.42, 1.72], "O83": [2.49, 3.04, 8.75], "O84": [10.49, 7.73, 2.14], "O85": [10.0, 9.55, 5.61], "O86": [8.04, 8.71, 4.37], "O87": [7.51, 0.94, 4.7], "O88": [4.97, 3.69, 1.9], "O89": [4.8, 0.22, 5.76], "O90": [3.67, 6.99, 6.59], "Si91": [9.37, 8.56, 8.81], "Si92": [6.72, 6.18, 1.47], "Si93": [3.33, 3.66, 9.94], "Si94": [10.43, 6.18, 2.49], "Si95": [9.82, 11.92, 0.34], "Si96": [11.12, 10.73, 5.34], "Si97": [4.7, 0.16, 7.4], "Si98": [4.22, 3.85, 3.33], "Si99": [2.11, 9.98, 4.02], "Si100": [0.49, 3.26, 6.1], "Si101": [2.05, 1.76, 7.84], "Si102": [0.53, 5.99, 4.7], "Si103": [2.3, 6.34, 10.68], "Si104": [8.12, 3.38, 9.85], "Si105": [1.89, 3.8, 1.45], "Si106": [8.33, 4.56, 3.47], "Si107": [2.34, 7.66, 6.06], "Cr108": [0.61, 7.98, 8.66]}}, "gap_in_hse06_ev": 5.93, "gap_in_r2scan_ev": 4.77, "levels": [{"charges": "+2/+1", "above_valence_edge_in_hse06_ev": 0.19, "below_conduction_edge_in_hse06_ev": 5.75, "above_valence_edge_in_r2scan_ev": 0.01}, {"charges": "+1/0", "above_valence_edge_in_hse06_ev": 1.26, "below_conduction_edge_in_hse06_ev": 4.68, "above_valence_edge_in_r2scan_ev": 0.95}, {"charges": "0/−1", "above_valence_edge_in_hse06_ev": 3.32, "below_conduction_edge_in_hse06_ev": 2.61, "above_valence_edge_in_r2scan_ev": 2.86}, {"charges": "−1/−2", "above_valence_edge_in_hse06_ev": 4.83, "below_conduction_edge_in_hse06_ev": 1.1, "above_valence_edge_in_r2scan_ev": 4.18}], "vertical_levels": [{"from_charge": "+2", "to_charge": "+1", "above_valence_edge_in_hse06_ev": 1.38, "below_conduction_edge_in_hse06_ev": 4.55}, {"from_charge": "+1", "to_charge": "0", "above_valence_edge_in_hse06_ev": 2.51, "below_conduction_edge_in_hse06_ev": 3.42}, {"from_charge": "0", "to_charge": "+1", "above_valence_edge_in_hse06_ev": 0.05, "below_conduction_edge_in_hse06_ev": 5.88}, {"from_charge": "0", "to_charge": "−1", "above_valence_edge_in_hse06_ev": 5.28, "below_conduction_edge_in_hse06_ev": 0.66}, {"from_charge": "−1", "to_charge": "0", "above_valence_edge_in_hse06_ev": 1.57, "below_conduction_edge_in_hse06_ev": 4.36}, {"from_charge": "−1", "to_charge": "−2", "above_valence_edge_in_hse06_ev": 6.56, "below_conduction_edge_in_hse06_ev": -0.62, "notes_on_hse06": ["Here it lies within the conduction band."]}, {"from_charge": "−2", "to_charge": "−1", "above_valence_edge_in_hse06_ev": 2.71, "below_conduction_edge_in_hse06_ev": 3.23}], "u_by_charge_in_hse06_ev": {"+1": 1.07, "0": 2.07, "−1": 1.51}, "states_in_hse06": [{"charge": "+2", "unpaired_electrons": 0, "lowest_of_the_charges_tried_at_fermi_levels": "below 0.19 eV", "formation_energy_in_r2scan_ev": 2.85, "correction_included_in_hse06_ev": 0.87, "bonds_of_the_added_Cr": "O at 1.58, O at 1.63, O at 1.63, O at 1.65 Å", "other_minima": [{"uncorrected_energy_over_this_in_hse06_ev": -0.41, "unpaired_electrons": 2, "carriers": "some trapped elsewhere in the film"}], "unpaired_electrons_tried_in_either_method": [0, 2], "starts": {"HSE06": 2, "r²SCAN": 13}, "largest_force_ev_per_angstrom": 0.034, "relaxed_positions_of_atoms_that_moved_over_0.15_angstrom": {"Hf16": [9.15, 7.35, 5.54], "O22": [1.18, 6.66, 9.66], "O31": [0.25, 10.68, 6.78], "O38": [0.81, 9.24, 9.18], "O40": [1.22, 7.64, 7.13], "O72": [1.86, 6.86, 4.58], "Si107": [2.38, 7.59, 5.89], "Cr108": [0.58, 7.79, 8.62]}}, {"charge": "+1", "unpaired_electrons": 1, "carriers": "on or beside the defect", "lowest_of_the_charges_tried_at_fermi_levels": "above 0.19 eV and below 1.26 eV", "formation_energy_in_r2scan_ev": 2.86, "correction_included_in_hse06_ev": 0.26, "bonds_of_the_added_Cr": "O at 1.63, O at 1.67, O at 1.69, O at 1.69 Å", "atoms_with_most_spin": [{"atom": "Cr108", "spin": 0.92}], "unpaired_electrons_tried_in_either_method": [1], "starts": {"HSE06": 1, "r²SCAN": 9}, "largest_force_ev_per_angstrom": 0.035, "relaxed_positions_of_atoms_that_moved_over_0.15_angstrom": {"O22": [1.12, 6.64, 9.72]}}, {"charge": "0", "unpaired_electrons": 2, "carriers": "on or beside the defect", "lowest_of_the_charges_tried_at_fermi_levels": "above 1.26 eV and below 3.32 eV", "formation_energy_in_r2scan_ev": 3.81, "bonds_of_the_added_Cr": "O at 1.71, O at 1.72, O at 1.75, O at 1.76 Å", "atoms_with_most_spin": [{"atom": "Cr108", "spin": 1.78}], "unpaired_electrons_tried_in_either_method": [0, 2], "starts": {"HSE06": 1, "r²SCAN": 10}, "largest_force_ev_per_angstrom": 0.011, "relaxed_positions_of_atoms_that_moved_over_0.15_angstrom": {"O22": [1.06, 6.68, 9.87], "O25": [10.61, 7.88, 8.16], "O41": [2.66, 3.69, 2.97], "O56": [1.86, 5.22, 0.94]}}, {"charge": "−1", "unpaired_electrons": 3, "carriers": "on or beside the defect", "lowest_of_the_charges_tried_at_fermi_levels": "above 3.32 eV and below 4.83 eV", "formation_energy_in_r2scan_ev": 6.67, "correction_included_in_hse06_ev": 0.09, "bonds_of_the_added_Cr": "O at 1.79, O at 1.81, O at 1.83, O at 1.95 Å", "atoms_with_most_spin": [{"atom": "Cr108", "spin": 2.73}], "unpaired_electrons_tried_in_either_method": [1, 3], "starts": {"HSE06": 1, "r²SCAN": 15}, "largest_force_ev_per_angstrom": 0.026, "relaxed_positions_of_atoms_that_moved_over_0.15_angstrom": {"Hf10": [6.06, 8.96, 8.2], "Hf16": [9.26, 7.51, 5.89], "O22": [1.13, 6.69, 9.92], "O25": [10.35, 8.17, 7.7], "O28": [9.31, 8.07, 10.23], "O38": [0.47, 9.47, 9.33], "O40": [1.19, 7.65, 7.07], "O41": [2.67, 3.65, 3.0], "O46": [7.92, 8.17, 7.91], "O49": [2.98, 2.93, 0.41], "O55": [9.37, 10.27, 8.88], "O56": [1.93, 5.19, 0.98], "O64": [4.73, 2.54, 4.28], "O66": [5.29, 7.42, 9.03], "O85": [10.02, 9.66, 5.5], "Si91": [9.22, 8.66, 8.74], "Si103": [2.35, 6.28, 10.81], "Si105": [2.0, 3.68, 1.54], "Cr108": [0.39, 7.78, 8.66]}}, {"charge": "−2", "unpaired_electrons": 4, "carriers": "on or beside the defect", "lowest_of_the_charges_tried_at_fermi_levels": "above 4.83 eV", "formation_energy_in_r2scan_ev": 10.85, "correction_included_in_hse06_ev": 0.39, "bonds_of_the_added_Cr": "O at 1.91, O at 1.92, O at 1.93 Å", "atoms_with_most_spin": [{"atom": "Cr108", "spin": 3.7}], "other_minima": [{"uncorrected_energy_over_this_in_hse06_ev": 0.21, "unpaired_electrons": 4}], "unpaired_electrons_tried_in_either_method": [0, 2, 4], "starts": {"HSE06": 2, "r²SCAN": 17}, "largest_force_ev_per_angstrom": 0.025, "relaxed_positions_of_atoms_that_moved_over_0.15_angstrom": {"Hf1": [11.35, 11.27, 8.33], "Hf2": [4.85, 9.63, 5.62], "Hf3": [6.82, 8.62, 3.04], "Hf4": [5.42, 0.68, 3.98], "Hf5": [9.51, 8.83, 1.11], "Hf8": [5.06, 6.42, 5.45], "Hf9": [5.48, 5.48, 9.3], "Hf10": [6.06, 8.83, 8.43], "Hf11": [10.22, 2.45, 8.3], "Hf13": [8.31, 10.78, 5.06], "Hf16": [9.65, 7.81, 5.81], "Hf17": [7.6, 4.91, 6.59], "Hf18": [9.15, 2.15, 5.23], "O19": [7.71, 10.65, 6.88], "O20": [0.56, 1.2, 8.38], "O21": [11.52, 3.77, 7.54], "O22": [1.05, 6.68, 10.03], "O24": [1.16, 4.75, 5.55], "O25": [10.28, 8.38, 7.63], "O26": [3.63, 11.57, 3.62], "O27": [9.63, 3.59, 10.03], "O28": [9.76, 8.25, 10.35], "O29": [9.82, 1.33, 1.15], "O31": [0.27, 11.19, 6.5], "O32": [4.62, 10.19, 7.72], "O33": [10.16, 5.28, 1.26], "O36": [2.48, 9.46, 2.55], "O38": [0.78, 9.89, 9.23], "O40": [1.13, 8.35, 6.81], "O41": [2.55, 3.39, 2.98], "O42": [7.34, 4.56, 8.84], "O43": [6.08, 8.35, 6.45], "O46": [7.87, 8.14, 8.62], "O47": [6.58, 10.33, 9.73], "O49": [2.85, 2.82, 0.37], "O50": [10.04, 12.11, 4.6], "O51": [3.23, 7.26, 0.54], "O53": [5.88, 0.7, 8.02], "O54": [11.03, 2.85, 5.15], "O55": [9.43, 10.39, 8.87], "O56": [1.93, 5.1, 1.06], "O57": [2.73, 9.67, 5.12], "O58": [8.94, 3.34, 6.9], "O59": [11.21, 6.94, 5.19], "O60": [4.87, 8.25, 4.02], "O62": [5.58, 5.4, 7.19], "O63": [3.3, 5.24, 9.94], "O64": [4.69, 2.45, 4.33], "O65": [10.33, 0.76, 9.72], "O66": [5.07, 7.37, 9.19], "O67": [5.33, 9.53, 1.53], "O68": [9.5, 0.9, 7.14], "O70": [5.63, 6.94, 2.19], "O71": [7.32, 4.91, 2.33], "O72": [1.99, 7.12, 4.56], "O74": [4.2, 5.06, 4.28], "O75": [0.82, 10.99, 3.95], "O76": [7.89, 9.93, 1.88], "O79": [8.88, 6.26, 6.74], "O80": [6.33, 10.39, 4.24], "O81": [6.86, 6.07, 4.99], "O82": [7.92, 7.41, 1.61], "O84": [10.61, 7.75, 2.3], "O85": [10.28, 9.8, 5.11], "O86": [8.19, 8.66, 4.51], "O88": [4.92, 3.6, 2.04], "O89": [4.72, -0.05, 5.8], "O90": [3.71, 7.79, 6.35], "Si91": [9.33, 8.74, 8.88], "Si96": [11.29, 11.1, 5.01], "Si97": [4.57, 0.03, 7.43], "Si98": [4.11, 3.67, 3.45], "Si99": [2.38, 10.56, 3.73], "Si102": [0.77, 6.02, 4.64], "Si103": [2.27, 6.23, 10.89], "Si104": [7.99, 3.4, 9.77], "Si105": [1.9, 3.56, 1.52], "Si107": [2.26, 8.19, 5.78], "Cr108": [0.93, 8.07, 8.71]}}]}